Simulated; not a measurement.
{"formula": "RhPdPt2", "space_group": "R-3m", "property": "plasma frequency and Fermi velocity", "method": {"name": "r²SCAN", "program": "The DFT code and BoltzTraP2 26.3.1", "known_error": "In our tests on 28 metals, its plasma frequencies missed the measured ones by 13% in the median and were mostly too high, most of all in the magnets Fe and FeSn, at 1.7 and 2.6 times the measured."}, "notes": ["BoltzTraP2 interpolated the bands from 338 irreducible k-points. The sums over the Fermi surface are at 300 K, without spin–orbit coupling. The plasma frequency is Drude's, unscreened. All electrons are taken to have one mean free path λ, which isn't calculated. Correlations that make electrons heavier are left out.", "These are the figures of the magnetic order that is given, and can change much with that order.", "The remaining notes are on the crystal's structure and ground state.", "The magnetic orders were compared without spin–orbit coupling, which is strong on Rh, and can change which is lowest.", "r²SCAN can give a metal moments that are too large, or that the real one lacks, and can choose the wrong order."], "structure": {"cell": {"a": 2.757, "c": 27.186}, "sites": [["Rh", "3a", 0, 0, 0], ["Pd", "3b", 0, 0, 0.5], ["Pt", "6c", 0, 0, 0.2515]], "relaxed_in": "r²SCAN", "starting_structure": "a calculated one from the Alexandria database"}, "values": {"plasma_frequency_eV": 6.97, "rms_fermi_velocity_1e5_m_per_s": 4.89, "resistivity_times_mean_free_path_1e-16_ohm_m2": 5.79, "lowest_plasma_frequency_eV": 5.75, "highest_plasma_frequency_eV": 7.51, "resistivity_times_mean_free_path_along_best_axis_1e-16_ohm_m2": 4.94, "resistivity_times_mean_free_path_along_worst_axis_1e-16_ohm_m2": 8.85, "spin_polarisation_of_current_percent": -7}, "ground_state": {"method": "r²SCAN", "program": "dft", "energy_above_hull_meV_per_atom": 6, "magnetic_order": "ferromagnetic"}, "notes_on_the_results": {"notes": ["The plasma frequency is 7.51 eV in the ab plane and 5.75 along c, with a root mean square of 6.97.", "The resistivity times λ is 4.94 × 10⁻¹⁶ Ω m² in the ab plane and 8.85 along c, with a harmonic mean of 5.79.", "The mean plasma frequency is 4.75 eV for the majority spin and 5.11 eV for the minority spin, which add in squares. In these sums the two spins have 0.61 and 0.55 states per eV and atom, with root-mean-square velocities of 4.58 and 5.20 × 10⁵ m/s. With one relaxation time, the current's spin polarisation is 7%, in favour of the minority spin."]}, "run_times": {"this_property": ["r²SCAN single point with band energies, 3 runs (4 atoms, 3,456 k-points, spin-polarised): from 13 s (bands at 140 k-points) to 16 s (bands at 320 k-points) on 16 vCPUs (AMD EPYC), summing to 45 s.", "BoltzTraP2, band interpolation and Boltzmann transport, 2 runs (4 atoms, 22 bands): 32 s (338 irreducible k-points) and 36 s (140 irreducible k-points) on 4 vCPUs (AMD EPYC).", "Together these used 17 vCPU-minutes."]}}